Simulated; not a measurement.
{"formula": "Pb2CdUS6", "space_group": "R3", "property": "electric field gradients and quadrupole couplings", "method": {"name": "r²SCAN+rVV10", "program": "dft", "known_error": "In our tests on 74 crystals, 83 quadrupole couplings of various elements lay typically 10% from the measured ones, and within 25% four times in five, though small ones can be far off."}, "notes": ["The gradients are for atoms at rest. Vzz is the tensor's principal value of largest size. A coupling is the size of eQVzz/h, for the isotope's tabulated quadrupole moment Q (Stone, IAEA, INDC(NDS)-0833, 2021). A site's number counts its element's sites in the structure's order. The gradients are calculated with harder PAW data than usual, which can change the gradients at elements other than U by about a tenth.", "Spin–orbit coupling is left out, which can move the gradients at and beside Pb and U. In our tests it moved some heavy elements' by next to nothing, and Bi's in Bi₂Se₃ by over half.", "The remaining notes are on the crystal's structure and ground state.", "The ground state's two gaps alone don't show whether spin–orbit coupling has inverted the bands.", "Without spin–orbit coupling, the gap in r²SCAN+rVV10 of a compound of Pb, Bi or Po can be far wider than the real one, as it is in PbTe and Bi₂Te₃.", "With spin–orbit coupling a gap in r²SCAN+rVV10 is usually too narrow, unless the bands are inverted, so it needn't be nearer the real one than the gap without."], "structure": {"cell": {"a": 7.066, "c": 17.575}, "sites": [["Pb", "3a", 0, 0, 0], ["Pb", "3a", 0, 0, 0.492], ["Cd", "3a", 0, 0, 0.2137], ["U", "3a", 0, 0, 0.705], ["S", "9b", 0.0007, 0.4043, 0.4483], ["S", "9b", 0.072, 0.7126, 0.2818]], "relaxed_in": "r²SCAN+rVV10", "starting_structure": "a calculated one from the Alexandria database"}, "values": {"sites": {"Pb1": {"Vzz_1e21_V_per_m2": 1.0, "asymmetry": 0.0}, "Pb2": {"Vzz_1e21_V_per_m2": 4.24, "asymmetry": 0.0}, "Cd": {"Vzz_1e21_V_per_m2": 2.86, "asymmetry": 0.0}, "U": {"Vzz_1e21_V_per_m2": 4.95, "asymmetry": 0.0, "Vzz_axis": "along c"}, "S1": {"Vzz_1e21_V_per_m2": 1.74, "asymmetry": 0.2, "isotope": "33S", "quadrupole_coupling_size_MHz": 2.92, "highest_NQR_line_MHz": 1.47}, "S2": {"Vzz_1e21_V_per_m2": -2.46, "asymmetry": 0.24, "isotope": "33S", "quadrupole_coupling_size_MHz": 4.13, "highest_NQR_line_MHz": 2.08}}}, "ground_state": {"method": "r²SCAN+rVV10", "program": "dft", "energy_above_hull_meV_per_atom": 87, "magnetic_order": "none"}, "run_times": {"this_property": ["r²SCAN+rVV10 single point with electric field gradients (10 atoms, 162 k-points, 800 eV cutoff): 3.1 min on 4 vCPUs (Intel Xeon)."]}}